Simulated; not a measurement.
{"material": "amorphous SiO₂/largely crystalline HfO₂ with an oxide layer of Dy, at 3.6×10¹⁴ cations/cm²", "family": "thinner and thicker dipole layers between amorphous silica and largely crystalline hafnia", "design": {"dopant": "Dy", "codopant": null, "share": 50, "cations": 4}, "added_cations_1e14_per_cm2": {"Dy": 3.63}, "method": "Learned potentials made this structure. NEP89 quenched the two films, and PET-MAD relaxed them, and then, with every mass set to 25 u, melted the middle of the stack at 5000 K, held it at 3200 K for 4.5 ps, cooled it to 1400 K in 9 ps and then to 100 K, and relaxed it. r²SCAN in our DFT code at 500 eV (PAW, Γ point, dipole correction) then relaxed it for up to 12 steps, towards 0.12 eV/Å. Atoms tagged 0 stayed where the potentials put them, and those tagged 2 moved as one body. The undoped stacks' and crystalline oxides' values were calculated beforehand in our DFT code, with the same PAW files. A threshold shift is the vacuum step of a blank, which is the same stack with a layer of HfO₂, less this stack's. The learned potential is poor for open 4f shells, so it melted Y in place of Dy, and only the DFT relaxation tells the two apart. There Dy is trivalent, with its 4f electrons held in the core, so their levels are left out of the gap. The blank's layer has as many cations as this one. What HSE06 adds to the blank is taken from a blank with eight. No cell was tested for whether bonds still join the silica to the hafnia.", "check_against_measurements": "At this dose the method failed its check. With La, Al and Y, mean shifts from the blank were 0.165 V off, where predicting no shift gives 0.166, though the three came out in the measured order. From the stack with no layer, which wasn't the check's zero, they were 0.05 V off. The measured values were interpolated or scaled from other doses, and the other elements and quantities are unchecked at this one. Measured with Dy alone, in other stacks: about −0.25 V from a 1 nm cap, of which an unknown share reached the interface (Van Elshocht et al., Journal of Vacuum Science and Technology B 27, 209, 2009).", "limits": "There is no silicon channel, gate metal or fixed charge, and the layer was put at the interface by hand. The potentials have no explicit long-range electrostatics. PET-MAD's energies favour large dipoles more than r²SCAN's do, so it probably exaggerates differences between layers. The slab's free faces can set its gap. The melt's height is fixed by an assumed volume for each oxide, which the added thickness mostly repeats.", "note": "This is one small glass. Its step scatters from glass to glass by 0.6 to 1.2 V, depending on the layer, so only the mean of many is a prediction. A state's shares are as our DFT code divides it among the atoms, and another division would give other shares.", "caution": "Some of these results are doubtful; see the notes after them.", "zero_of_the_shifts": "The blank only adds HfO₂ to HfO₂, which should shift nothing, yet its vacuum step lies 0.21 ± 0.05 V from that of the stack with no layer, for an unknown cause. So the zero of these shifts is unsure by about that much, and those from the blank were mostly more negative than the measured ones. This layer's mean shift is negative from the blank and positive from the stack with no layer, so the calculation doesn't show which way it moves a threshold.", "threshold_shift_of_all_cells_V": {"mean": -0.096, "standard_error": 0.072, "cells": 127, "mean_from_the_stack_with_no_layer": 0.116}, "r2SCAN": {"vacuum_step_hafnia_less_silica_eV": -1.406, "slab_gap_eV": 4.215, "highest_filled_state_shares": {"O": 0.95, "Si": 0.02, "Hf": 0.0, "Dy": 0.03}, "lowest_empty_state_shares": {"O": 0.41, "Si": 0.0, "Hf": 0.58, "Dy": 0.0}, "threshold_shift_V": -0.674, "largest_force_left_eV_per_angstrom": 0.299, "dopants": {"Dy": {"effective_coordination_number": 4.81, "oxygen_bond_angstrom": 2.251, "share_of_its_oxygens_on_Si": 0.5, "share_of_its_oxygens_on_Hf": 0.56}}, "Si_O_Si_bridges": 43, "oxygens_on_one_Si": 10, "O_O_bonds": 0}, "structure_from_the_learned_potentials": {"cell_angstrom": [10.5, 10.5, 28.0], "elements": "O O O O O Si O Si O O O O Si O Si O Si O Si O O O O Si O Si Si Si O Si O O O Si O Si Si O Si Si O O Si O O Si O Si O O O O O O O Si Si O O O O Si O O O O O O Si O O Si O Hf O O O O Hf Hf O O Hf O O Hf O O Hf O Hf O O O O O Hf O Hf O O O O O O O Hf O O O Hf Hf Hf O O Hf O Hf Hf O O O Hf Hf Hf O O O O O O Hf Hf Hf O O Hf O O O O O O Hf O Dy O O Dy O O O Dy Dy", "tags": "0001011101010110011000000001011011100000001011011100110001011111101111011222212112112211212122221211222212212112211212122211112221121112111112121111111111", "positions_angstrom": [[1.98, 3.914, 7.982], [7.871, 2.614, 8.1], [5.545, 5.747, 6.604], [4.926, 7.58, 10.258], [4.013, 0.08, 6.024], [9.295, 9.622, 13.265], [3.243, 5.733, 10.122], [2.275, 4.751, 11.064], [9.98, 6.447, 5.222], [10.073, 2.323, 12.134], [4.756, 4.007, 8.372], [5.131, 9.127, 12.487], [0.583, 4.335, 8.712], [6.657, 9.449, 10.302], [3.452, 9.44, 12.265], [0.914, 9.46, 8.962], [7.845, 2.907, 6.485], [4.625, 3.994, 14.463], [2.052, 10.494, 9.598], [8.814, 4.104, 5.964], [8.344, 1.584, 5.65], [6.611, 7.559, 8.281], [1.002, 4.284, 5.569], [5.262, 9.753, 6.64], [1.362, 9.98, 6.448], [8.335, 0.04, 6.172], [10.143, 5.045, 6.063], [10.266, 1.018, 11.164], [5.351, 8.254, 6.017], [8.555, 4.729, 14.439], [7.716, 9.551, 12.805], [2.798, 0.661, 8.276], [8.778, 3.245, 15.131], [6.635, 8.89, 11.844], [5.725, 5.058, 10.494], [9.176, 7.733, 5.861], [5.084, 4.227, 6.802], [10.095, 8.07, 7.158], [2.203, 3.553, 6.394], [0.196, 9.522, 7.513], [6.27, 3.27, 6.234], [4.989, 9.603, 8.227], [4.329, 4.506, 9.84], [9.394, 0.018, 7.427], [9.023, 1.099, 10.095], [5.589, 6.46, 11.3], [2.123, 1.965, 6.089], [5.387, 5.426, 14.174], [6.931, 7.27, 11.764], [3.366, 3.492, 10.747], [6.756, 10.362, 6.511], [8.835, 9.25, 5.243], [2.719, 8.16, 12.967], [3.356, 0.066, 13.415], [10.26, 2.956, 8.885], [2.582, 0.539, 6.676], [6.294, 7.138, 6.734], [3.045, 9.784, 10.702], [7.734, 7.048, 6.053], [5.581, 0.576, 15.428], [8.361, 3.607, 10.532], [8.711, 3.258, 12.084], [9.138, 4.625, 12.917], [1.948, 5.032, 12.605], [1.212, 1.094, 10.44], [10.331, 5.324, 7.665], [4.932, 6.026, 12.734], [0.863, 4.837, 10.22], [8.804, 2.544, 9.389], [9.104, 5.994, 15.222], [3.7, 4.014, 5.986], [5.762, 8.574, 9.254], [7.47, 2.498, 12.742], [1.779, 7.422, 21.25], [5.277, 0.739, 22.778], [0.029, 1.052, 20.951], [5.276, 3.546, 22.715], [3.499, 2.571, 17.033], [8.78, 2.172, 21.245], [5.097, 1.239, 17.281], [10.169, 10.151, 11.985], [1.777, 0.739, 22.773], [3.547, 3.893, 18.666], [0.077, 0.38, 16.943], [5.28, 8.799, 22.724], [5.28, 7.423, 21.254], [5.234, 6.57, 15.293], [3.52, 7.807, 17.02], [3.53, 10.087, 22.349], [1.867, 7.702, 19.086], [0.031, 10.089, 22.347], [7.284, 5.364, 17.47], [3.528, 1.053, 20.957], [8.779, 5.986, 22.775], [5.274, 5.985, 22.777], [7.033, 8.831, 20.772], [1.827, 1.245, 17.402], [0.029, 6.305, 20.955], [10.155, 1.693, 15.426], [5.381, 10.173, 18.503], [1.777, 5.985, 22.771], [3.528, 6.306, 20.955], [1.775, 3.546, 22.71], [7.028, 6.307, 20.962], [8.621, 10.216, 18.602], [3.522, 3.575, 20.76], [0.026, 4.835, 22.34], [8.761, 7.667, 19.073], [0.028, 8.826, 20.769], [1.85, 4.984, 18.897], [0.12, 3.801, 18.68], [3.525, 4.836, 22.341], [5.278, 2.171, 21.248], [8.774, 2.942, 19.004], [1.747, 10.23, 18.812], [7.03, 10.089, 22.353], [5.236, 2.399, 19.094], [1.778, 2.171, 21.242], [7.086, 9.022, 18.714], [1.782, 8.797, 22.719], [8.778, 3.547, 22.714], [0.024, 3.577, 20.757], [1.699, 6.443, 17.421], [5.3, 6.442, 17.379], [10.395, 9.29, 18.558], [0.593, 2.982, 16.951], [7.027, 3.58, 20.762], [7.029, 1.056, 20.964], [8.78, 8.798, 22.727], [5.262, 4.951, 18.841], [6.556, 2.61, 16.872], [7.027, 4.836, 22.346], [6.923, 3.677, 18.554], [3.468, 9.043, 18.606], [6.984, 7.904, 17.044], [8.784, 0.74, 22.774], [8.784, 6.747, 17.07], [1.818, 2.408, 19.118], [5.219, 7.671, 19.077], [9.947, 8.242, 13.689], [3.513, 5.222, 17.055], [3.538, 8.829, 20.768], [10.201, 5.517, 17.802], [8.78, 7.425, 21.255], [1.539, 1.887, 15.006], [2.564, 3.886, 15.205], [0.058, 7.951, 17.072], [1.561, 5.866, 15.44], [1.059, 6.865, 13.57], [9.273, 0.293, 14.392], [3.392, 10.456, 16.875], [6.921, 4.813, 14.279], [4.208, 9.424, 14.977], [6.478, 2.458, 14.574]]}, "structure_after_r2SCAN": {"cell_angstrom": [10.5, 10.5, 28.0], "elements": "O O O O O Si O Si O O O O Si O Si O Si O Si O O O O Si O Si Si Si O Si O O O Si O Si Si O Si Si O O Si O O Si O Si O O O O O O O Si Si O O O O Si O O O O O O Si O O Si O Hf O O O O Hf Hf O O Hf O O Hf O O Hf O Hf O O O O O Hf O Hf O O O O O O O Hf O O O Hf Hf Hf O O Hf O Hf Hf O O O Hf Hf Hf O O O O O O Hf Hf Hf O O Hf O O O O O O Hf O Dy O O Dy O O O Dy Dy", "tags": "0001011101010110011000000001011011100000001011011100110001011111101111011222212112112211212122221211222212212112211212122211112221121112111112121111111111", "positions_angstrom": [[1.98, 3.914, 7.982], [7.871, 2.614, 8.1], [5.545, 5.747, 6.604], [4.842, 7.602, 10.15], [4.013, 0.08, 6.024], [9.08, 9.839, 13.279], [3.238, 5.694, 10.11], [2.283, 4.721, 11.072], [9.98, 6.447, 5.222], [10.058, 2.505, 12.124], [4.756, 4.007, 8.372], [4.937, 9.098, 12.472], [0.583, 4.335, 8.712], [6.581, 9.465, 10.321], [3.216, 9.282, 12.176], [0.914, 9.46, 8.962], [7.845, 2.907, 6.485], [4.547, 4.319, 14.392], [2.01, 10.539, 9.589], [8.814, 4.104, 5.964], [8.344, 1.584, 5.65], [6.611, 7.559, 8.281], [1.002, 4.284, 5.569], [5.262, 9.753, 6.64], [1.362, 9.98, 6.448], [8.335, 0.04, 6.172], [10.143, 5.045, 6.063], [10.195, 1.146, 11.177], [5.351, 8.254, 6.017], [8.42, 5.057, 14.219], [7.502, 9.63, 12.84], [2.798, 0.661, 8.276], [8.602, 3.586, 14.918], [6.472, 8.916, 11.857], [5.716, 5.071, 10.483], [9.176, 7.733, 5.861], [5.084, 4.227, 6.802], [10.095, 8.07, 7.158], [2.203, 3.553, 6.394], [0.196, 9.522, 7.513], [6.27, 3.27, 6.234], [4.989, 9.603, 8.227], [4.33, 4.472, 9.846], [9.394, 0.018, 7.427], [8.916, 1.241, 10.16], [5.472, 6.507, 11.199], [2.123, 1.965, 6.089], [5.263, 5.737, 14.002], [6.799, 7.303, 11.753], [3.381, 3.463, 10.773], [6.756, 10.362, 6.511], [8.835, 9.25, 5.243], [2.309, 7.961, 12.335], [2.991, -0.29, 13.478], [10.26, 2.956, 8.885], [2.582, 0.539, 6.676], [6.294, 7.138, 6.734], [3.048, 9.912, 10.663], [7.734, 7.048, 6.053], [5.505, 0.978, 15.204], [8.437, 3.842, 10.406], [8.733, 3.507, 11.962], [9.163, 4.913, 12.756], [1.917, 4.955, 12.623], [1.124, 1.123, 10.421], [10.331, 5.324, 7.665], [4.669, 6.175, 12.565], [0.87, 4.821, 10.23], [8.787, 2.643, 9.376], [8.968, 6.326, 14.971], [3.7, 4.014, 5.986], [5.753, 8.588, 9.227], [7.45, 2.793, 12.555], [1.623, 7.979, 20.901], [5.12, 1.296, 22.429], [-0.128, 1.609, 20.602], [5.119, 4.103, 22.367], [3.343, 3.078, 16.713], [8.624, 2.729, 20.896], [4.936, 1.752, 16.996], [9.992, 10.304, 12.004], [1.62, 1.296, 22.424], [3.374, 4.413, 18.323], [-0.087, 0.873, 16.67], [5.124, 9.356, 22.375], [5.124, 7.98, 20.906], [5.166, 6.984, 15.009], [3.52, 8.362, 16.658], [3.374, 10.644, 22.0], [1.759, 8.205, 18.715], [-0.126, 10.646, 21.998], [7.143, 5.901, 17.187], [3.372, 1.61, 20.609], [8.623, 6.543, 22.426], [5.118, 6.542, 22.429], [6.877, 9.388, 20.424], [1.703, 1.726, 17.047], [-0.128, 6.862, 20.607], [10.034, 2.067, 15.088], [5.251, 10.705, 18.23], [1.621, 6.542, 22.422], [3.372, 6.863, 20.606], [1.619, 4.103, 22.362], [6.872, 6.864, 20.614], [8.468, 10.753, 18.286], [3.366, 4.132, 20.412], [-0.13, 5.392, 21.991], [8.592, 8.193, 18.719], [-0.128, 9.383, 20.421], [1.654, 5.476, 18.562], [-0.046, 4.274, 18.303], [3.368, 5.393, 21.993], [5.121, 2.728, 20.9], [8.615, 3.446, 18.678], [1.597, 10.737, 18.486], [6.874, 10.646, 22.005], [5.072, 2.928, 18.768], [1.621, 2.728, 20.893], [6.946, 9.555, 18.369], [1.626, 9.354, 22.37], [8.621, 4.104, 22.365], [-0.133, 4.134, 20.408], [1.483, 6.909, 17.1], [5.157, 6.928, 17.112], [10.244, 9.825, 18.222], [0.434, 3.473, 16.553], [6.87, 4.137, 20.414], [6.873, 1.614, 20.615], [8.624, 9.355, 22.378], [5.108, 5.454, 18.539], [6.402, 3.118, 16.579], [6.871, 5.393, 21.998], [6.772, 4.199, 18.23], [3.331, 9.567, 18.277], [6.825, 8.458, 16.67], [8.627, 1.297, 22.426], [8.63, 7.283, 16.723], [1.647, 2.925, 18.759], [5.091, 8.194, 18.76], [9.763, 8.498, 13.755], [3.354, 5.788, 16.784], [3.381, 9.386, 20.419], [10.023, 6.024, 17.488], [8.624, 7.982, 20.906], [1.447, 2.198, 14.756], [2.373, 4.278, 14.835], [-0.095, 8.451, 16.761], [1.37, 6.256, 15.142], [0.66, 6.958, 13.246], [8.997, 0.59, 14.3], [3.289, 10.957, 16.62], [6.813, 5.172, 13.957], [4.385, 9.606, 14.898], [6.365, 2.817, 14.345]]}, "notes_on_the_results": {"known_limit": "Where our DFT code holds a lanthanide's 4f shell in the core, it uses pslibrary's PAW files with an added f projector. That projector was set by agreement with VASP, so a repeat in VASP isn't wholly independent. "}, "run_times": ["melt and quench of 2 cells with the learned potential PET-MAD, 64 runs (154 atoms): 2,453 to 8,651 s each on 4 vCPUs (AMD EPYC, Intel Xeon).", "r²SCAN relaxation in our DFT code, 128 runs (154 atoms): 119 to 1,497 s each on 16 vCPUs (AMD EPYC, Intel Xeon).", "HSE06 single point in our DFT code, 4 runs (154 atoms): 420 to 805 s each on 16 vCPUs (AMD EPYC, Intel Xeon)."]}